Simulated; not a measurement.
{"formula": "GeS2", "space_group": "P2_1/c", "property": "relaxed structure and ground state", "method": {"name": "r²SCAN+D3", "program": "dft", "in_general": "The crystal is relaxed with density functional theory in a plane-wave PAW code, using r²SCAN+D3, with spin. That is r²SCAN, a meta-GGA functional, with the D3(BJ) correction for dispersion forces. DFT starts from a learned potential's guess (PET-MAD or PET-OMat) where that lies near the starting structure, and from the starting structure too where the guess goes far. A few collinear magnetic orders are tried wherever a moment survives, and the relaxation keeps the starting symmetry unless such an order lowers it. All this is at 0 K, for perfectly ordered crystals, without zero-point energy, spin–orbit coupling or a Hubbard U. D3 adds an attraction between pairs of atoms, whose strength goes by their elements and their numbers of neighbours. It is used with Becke–Johnson damping and without its three-body term. D4 has one, but its pair terms differ too, since they depend on charges and have other fitted numbers. In the binding between layers, chains or molecules, that difference outweighed the triples in about half of 38 crystals that we compared. For some elements the pairs' strength can change abruptly with the number of neighbours, which put steps of up to 75 meV per atom in the energies of their measured crystals as we scaled the cells. Such steps turned up with Cr, Mn, Fe, Co, Ni, Ge, Mo, Tc, Ru, Pd, In, Sn, W, Re, Tl and Pb, though seldom with some of them."}, "notes": ["The dispersion term of r²SCAN+D3 can change abruptly with an atom's number of neighbours. As we scaled measured crystals' cells, this put steps of up to 5 meV per atom in the energies of some with Ge. We didn't check this crystal or its elements' references for such a step. One could make its cell and energy wrong."], "values": {"volume_Å3_per_atom": 25.87, "density_g_per_cm3": 2.93, "formation_energy_eV_per_atom": -0.392, "band_gap_eV": 2.74, "least_direct_gap_eV": 2.74, "magnetic_order": "none"}, "structure": {"cell": {"a": 6.724, "b": 16.124, "c": 11.455, "beta": 90.81}, "sites": [["Ge", "4e", 0.158, 0.1527, 0.2787], ["Ge", "4e", 0.1727, 0.6925, 0.7765], ["Ge", "4e", 0.3297, 0.1517, 0.7205], ["Ge", "4e", 0.3395, 0.5027, 0.7045], ["S", "4e", 0.0736, 0.1687, 0.5999], ["S", "4e", 0.1677, 0.6773, 0.2139], ["S", "4e", 0.1761, 0.6092, 0.6224], ["S", "4e", 0.2213, 0.0365, 0.3776], ["S", "4e", 0.2726, 0.1126, 0.1053], ["S", "4e", 0.3295, 0.2443, 0.8628], ["S", "4e", 0.3342, 0.0259, 0.8002], ["S", "4e", 0.4198, 0.668, 0.9018]], "relaxed_in": "r²SCAN+D3", "starting_structure": "a measured one from the Crystallography Open Database", "before_relaxation": {"space_group": "P2_1/c", "cell": {"a": 6.72, "b": 16.101, "c": 11.436, "beta": 90.88}, "sites": [["Ge", "4e", 0.157, 0.1531, 0.2787], ["Ge", "4e", 0.1734, 0.6927, 0.7777], ["Ge", "4e", 0.3286, 0.1514, 0.7202], ["Ge", "4e", 0.3396, 0.5026, 0.7057], ["S", "4e", 0.0728, 0.1681, 0.6], ["S", "4e", 0.1687, 0.6773, 0.2141], ["S", "4e", 0.1767, 0.6091, 0.6236], ["S", "4e", 0.221, 0.037, 0.3774], ["S", "4e", 0.2708, 0.1126, 0.1067], ["S", "4e", 0.3274, 0.2436, 0.8631], ["S", "4e", 0.3339, 0.0255, 0.7989], ["S", "4e", 0.4211, 0.6684, 0.902]]}}, "measured": ["Measured at an unlisted temperature: a = 6.720 Å, b = 16.101 Å, c = 11.436 Å and β = 90.88° (Dittmar and Schäfer, Acta Crystallographica B 31, 2060, 1975; COD 2106673). The relaxed volume is 0.4% larger. In the measured cell, the relaxed fractional coordinates put every atom within 0.02 Å of its measured place."], "notes_on_the_results": {"notes": ["Relaxed GeS₂: space group P2_1/c, 48 atoms in the primitive cell, 25.87 Å³ per atom, 2.93 g/cm³", "Neighbours: Ge1, Ge2, Ge3 and Ge4 have 4 S at 2.21 to 2.24 Å [GeS₄ tetrahedron, angles 97 to 116°]. S1, S2, S3, S4, S5, S6, S7 and S8 have 2 Ge at 2.21 to 2.24 Å (82 to 102° apart). The shortest Ge–Ge distance is 2.92 Å.", "The strongest bonds, judged by their lengths, form layers, and the shortest contact between those is S–S at 3.46 Å.", "DFT ends in this structure both from the starting structure and from a learned potential's guess.", "Formation energy: −0.392 eV per atom, from Ge (space group Fd-3m) and orthorhombic S₈ (space group Fddd).", "Magnetism: no moments survive from a start with parallel spins.", "Band gap (r²SCAN+D3): 2.74 eV, direct, at Γ. The valence bands are as high at a point near k = (0, 0, 0.22), to within 0.01 eV. Here k is in the reciprocal axes of the conventional cell."]}, "run_times": {"this_calculation": ["The learned potential PET-MAD, first guess at the structure, which DFT may not use (48 atoms): 14 s on 4 vCPUs (Intel Xeon).", "r²SCAN+D3 single point, 2 runs (48 atoms, 8 k-points, spin-polarised): 25 to 35 s each on 16 vCPUs.", "r²SCAN+D3 relaxation, 4 runs (48 atoms): from 15 s (6 k-points, 6 steps) to 45 s (8 k-points, 8 steps) on 16 vCPUs (AMD EPYC), summing to 1.9 min.", "r²SCAN+D3 single point with band energies, 2 runs (48 atoms, 8 k-points): 20 s (bands at 15 k-points) and 30 s (bands at 37 k-points) on 16 vCPUs (AMD EPYC).", "s-dftd3, D3 dispersion energies at several volumes (48 atoms): 1 s on 4 vCPUs (AMD EPYC).", "Together these used 61 vCPU-minutes."]}}